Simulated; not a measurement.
{"formula": "MgIn2O4", "space_group": "P4_122", "property": "electronic permittivity and Born charges", "method": {"name": "HSE06 perturbation theory, with the ions held, on the structure from r²SCAN", "program": "dft", "known_error": "In our tests of HSE06 on 19 crystals without moments, the electronic permittivity was typically 2% from the measured one, and at worst 35% too low."}, "notes": ["Those differ slightly, which adds to the error of any difference between the runs, and can by itself fail a check.", "The indices and the reflectance, at normal incidence, hold well below the gap and above the vibrations, and the polarisability is by Clausius and Mossotti's relation. A single permittivity is a mean over directions, and the single index and the reflectance follow from the mean electronic permittivity. The principal indices are listed lowest first, and the birefringence is their spread.", "Tensors have x along a and y in the plane of a and b, and a Born tensor is that of the atom at its site's listed position, with a row for each direction of the field. An element's sites are numbered in the structure's order.", "The structure's stability wasn't tested in HSE06.", "The remaining notes are on the crystal's structure and ground state.", "The gap of an oxide of Zn, Cd, In or tetravalent Sn in r²SCAN is often half the real one."], "caution": "Some of these results are doubtful; see the notes after them.", "structure": {"cell": {"a": 6.278, "c": 8.883}, "sites": [["Mg", "4a", 0, 0.2371, 0], ["In", "4b", 0.5, 0.2374, 0], ["In", "4c", 0.2485, 0.2485, 0.375], ["O", "8d", 0.0137, 0.2434, 0.7644], ["O", "8d", 0.2447, 0.4752, 0.9946]], "relaxed_in": "r²SCAN", "starting_structure": "a calculated one from the Open Quantum Materials Database"}, "values": {"electronic_permittivity": 3.77, "refractive_index": 1.94, "principal_refractive_indices": [1.941, 1.943, 1.943], "birefringence": 0.003, "reflectance_below_the_gap": 0.103, "electronic_polarisability_Å3_per_formula_unit": 10.0, "electronic_permittivity_tensor": [[3.78, 0, 0], [0, 3.78, 0], [0, 0, 3.77]], "born_charges_e": [{"site": "Mg", "mean": 2.13, "tensor": [[2.22, 0, -0.01], [0, 2.05, 0], [0.01, 0, 2.12]]}, {"site": "In1", "mean": 3.27, "tensor": [[3.14, 0, 0.01], [0, 3.4, 0], [0.01, 0, 3.28]]}, {"site": "In2", "mean": 3.08, "tensor": [[3.09, -0.01, 0.17], [-0.01, 3.09, -0.17], [-0.12, 0.12, 3.08]]}, {"site": "O1", "mean": -2.09, "tensor": [[-2.44, -0.19, -0.34], [-0.17, -1.89, -0.02], [-0.35, -0.02, -1.95]]}, {"site": "O2", "mean": -2.15, "tensor": [[-1.85, 0.16, -0.03], [0.18, -2.31, -0.34], [-0.03, -0.33, -2.29]]}]}, "ground_state": {"method": "r²SCAN", "program": "dft", "energy_above_hull_meV_per_atom": 27, "magnetic_order": "none"}, "notes_on_the_results": {"notes": ["The field's k-mesh was a little too coarse. So HSE06's response is corrected by two thirds of the change that r²SCAN shows from that mesh to a converged one, since HSE06's electronic permittivity changed by about that share in our tests. Uncorrected, the mean electronic permittivity is 3.75."]}, "run_times": {"this_property": ["HSE06 single point (28 atoms, 18 k-points): 31 s on 16 vCPUs (AMD EPYC).", "HSE06 DFPT permittivity and Born charges with their ground state (28 atoms, 18 k-points): 8.9 min on 32 vCPUs (AMD EPYC).", "r²SCAN DFPT permittivity and Born charges with their ground state (28 atoms, 18 k-points): 70 s on 16 vCPUs (AMD EPYC).", "r²SCAN DFPT permittivity and Born charges with their ground state (28 atoms, 75 k-points, further k-points of its own for the field's response): 70 s on 16 vCPUs (AMD EPYC).", "Together these used 5.5 vCPU-hours."]}}